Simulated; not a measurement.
{"formula": "AgAlS2", "space_group": "I-42d", "property": "point defect", "of": {"defect": "interstitial S"}, "method": {"name": "HSE06 supercell at one k-point, with the atoms held where r²SCAN left them after a search in PBEsol, and corrected for its size", "program": "VASP 6.6.1, with our DFT code for the band gap and the permittivities, and pydefect 0.10.1 for the correction", "known_error": "This sort of defect wasn't checked systematically, but donors' levels deeper than 0.1 eV were 0.3 eV from measured ones on average, and anion vacancies' 0.5 eV."}, "notes": ["Charges from +2 to −2 were calculated, in a supercell of 48 atoms whose images lie 10.4 Å apart. There, at one mean-value k-point, away from Γ, VASP relaxed 16 defect structures with PBEsol, and then, with r²SCAN, the best at each charge that the defect held. A relaxation stops, often at its first step in the second functional, once it is predicted to gain under 4 meV more in the first or 8 meV in the second, and that gain is counted. One that runs out of steps may have up to 50 meV left. The size correction (after Kumagai and Oba) uses a static permittivity of 7.5 to 7.7 by axis.", "VASP then ran HSE06 on six of the defect's structures and on the perfect cell, with the atoms held. Those are the states that were stable in r²SCAN or might become so, and the hybrid hasn't tested any other charge. The valence-band top is the perfect cell's highest level, moved by r²SCAN's step from its k-point to the true top, and the gap of 3.2 eV is HSE06's by our DFT code.", "Each charge's spin was chosen in PBEsol, at a k-point that splits degenerate levels, so a higher one may be the true one. Only its likeliest places were calculated, so a lower one may have been missed. Only the nearest neighbours are listed, so longer bonds may be left out.", "The remaining notes are on the crystal's structure and ground state.", "r²SCAN puts Cu's and Ag's filled d levels too high, so such a compound's gap is typically 0.6 to 1.1 eV too narrow, and can close."], "caution": "Some of these results are doubtful; see the notes after them.", "structure": {"cell": {"a": 5.732, "c": 10.34}, "sites": [["Ag", "4a", 0, 0, 0], ["Al", "4b", 0, 0, 0.5], ["S", "8d", 0.2953, 0.25, 0.125]], "relaxed_in": "r²SCAN", "starting_structure": "a measured one from the Crystallography Open Database"}, "values": {"host_band_gap_eV": 3.15, "stable_charges": [1, 0, -2], "transition_levels": [{"charges": "+1/0", "above_valence_band_eV": 0.38, "below_conduction_band_eV": 2.78}, {"charges": "0/-2", "above_valence_band_eV": 2.49, "below_conduction_band_eV": 0.66}]}, "ground_state": {"method": "r²SCAN", "program": "our DFT code", "energy_above_hull_meV_per_atom": 0, "magnetic_order": "none"}, "notes_on_the_results": {"notes": ["As the Fermi level rises through the gap, the defect's charge goes from +1 to 0, then −2. (+1/0) lies 0.38 eV above the valence-band top and 2.78 eV below the conduction-band bottom. (0/−2) lies 2.49 eV above the valence-band top and 0.66 eV below the conduction-band bottom. It takes more than one electron at once (negative U), and there the charge −1 lies 0.24 eV higher.", "Counting from the valence-band top, the study from r²SCAN's energies, in the same gap, has (+2/+1) at 0.21 eV; (+1/0) at 0.65 eV; (0/−2) at 2.45 eV.", "At a charge of −2, it has 2 Al at 2.29 Å and 2 Ag at 2.40 to 2.66 Å, and one S atom has moved 1.1 Å away from it. At a charge of 0, it has 1 S at 2.10 Å, 1 Al at 2.30 Å and 1 Ag at 2.54 Å, and one S atom has moved 0.9 Å away from it. At a charge of +1, with one unpaired electron and 47% of the atoms' spin on two S, it has 1 S at 2.07 Å, 1 Al at 2.38 Å and 1 Ag at 2.51 Å, and one S atom has moved 0.8 Å away from it.", "At a charge of −2 at least one starting structure didn't settle, or rearranged the whole cell, and is left out.", "HSE06 often makes so wide a gap too narrow, by a few tenths of an eV or, in the widest, by over 2 eV, so levels may lie further from one edge or both than is given, and one just inside the true gap may be missed."]}, "run_times": {"this_property": ["Our DFT code, r²SCAN single point (8 atoms, 75 k-points): 3 s on 4 vCPUs (AMD EPYC).", "Our DFT code, HSE06 single point with band energies (8 atoms, 75 k-points, bands at 2 k-points): 19 s on 16 vCPUs (AMD EPYC).", "Our DFT code, r²SCAN single point with band energies (8 atoms, 5×5×5 k-mesh, bands at 4 k-points): 4 s on 4 vCPUs (AMD EPYC).", "Our DFT code, r²SCAN DFPT Γ-point phonons, permittivity and Born charges with their ground state (8 atoms, 5×5×5 k-mesh, 5×5×5 k-mesh for the density and further k-points of its own for the field's response): 40 s on 16 vCPUs (Intel Xeon).", "pydefect, finite-size charge corrections, 26 runs: 2 to 3 s each on 4 vCPUs, summing to 56 s.", "Its runs, timed or not, include those on the perfect crystal, and the semilocal search for the defect's structures."]}}